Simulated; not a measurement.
{"formula": "Sr2MoO4", "space_group": "Immm", "property": "vacancy", "of": {"defect": "Sr vacancy", "charge": 0}, "method": {"name": "r²SCAN+U (U = 2.7 eV on Mo) supercell, relaxed in a fixed cell", "program": "dft"}, "notes": ["The remaining notes are on the crystal's structure and ground state.", "r²SCAN+U can choose the wrong magnetic order, or give one to a crystal that really has none.", "With a U, an order of the d orbitals can distort a crystal far more than it really does."], "caution": "The crystal's structure or ground state is in some doubt; see the notes after the results.", "values": {"formation_energy_with_its_atom_put_in_its_element_eV": null, "element_as": null, "change_of_net_moment_muB": null}, "structure": {"cell": {"a": 3.889, "b": 4.014, "c": 12.822}, "sites": [["Sr", "4i", 0, 0, 0.3517], ["Mo", "2a", 0, 0, 0], ["O", "2b", 0, 0.5, 0.5], ["O", "2d", 0.5, 0, 0.5], ["O", "4i", 0, 0, 0.1632]], "relaxed_in": "r²SCAN+U (U = 2.7 eV on Mo)", "starting_structure": "a calculated one from the Materials Project"}, "ground_state": {"method": "r²SCAN+U", "program": "dft", "energy_above_hull_meV_per_atom": 7, "magnetic_order": "antiferromagnetic", "kind_of_order_is_decided_in_this_method": false}, "notes_on_the_results": {"notes": ["Its energy isn't settled. The crystal itself has a lower form, into which the defect lets it relax. With the atom put back, the supercell of 84 atoms relaxes to 4 meV per atom under the crystal, or 0.35 eV in all. There O has moved furthest, by 0.06 Å, and to within 0.1 Å the space group is Immm. In a metal, so small a gain may come from the sampling of k-points. In a supercell of 84 atoms that repeats every 10.6 Å, the calculation gave 4.64 eV for the vacancy, against fcc Sr (space group Fm-3m, ferromagnetic in r²SCAN, unlike the real metal; the moments lower it by about 8 meV per atom). The vacancy is set against the supercell relaxed without it, which lies 0.35 eV under the undistorted crystal. The cell's net moment changed by 1.96 μB. A lone vacancy's energy in this crystal may be very different, so nothing here counts as a value. A learned potential (PET-OMat) gave DFT its first guess.", "The remaining notes are on the crystal's structure and ground state.", "The crystal's relaxation began in space group I4/mmm with 7 atoms in the primitive cell, and didn't keep that symmetry.", "The magnetic order is undecided, since the states that were compared may fill their orbitals differently.", "Against the structure on which the magnetic orders were first compared, the lowest one's relaxation strains the crystal by up to 1.7%.", "The crystal comes out as a metal with its U, which suits insulators: a U favours moments, and an order of charges or orbitals that would open a gap can be missed."]}, "run_times": {"this_property": ["The learned potential PET-OMat, relaxations of a supercell with a vacancy (83 atoms, 1 defect position): 1.9 min on 16 vCPUs (AMD EPYC).", "r²SCAN+U relaxation in a fixed cell, 2 runs (16 k-points, spin-polarised): 39 min (83 atoms, 12 steps) and 58 min (84 atoms, 13 steps) on 16 vCPUs (AMD EPYC).", "r²SCAN+U single point, 2 runs (14 atoms, spin-polarised): 48 s (96 k-points) and 4.0 min (864 k-points) on 16 vCPUs.", "r²SCAN+U single point, 3 runs (spin-polarised): from 27 min (83 atoms, 144 k-points) to 1.7 h (84 atoms, 144 k-points) on 32 vCPUs (AMD EPYC), summing to 2.7 h.", "r²SCAN+U single point, with its SCF unconverged (83 atoms, 16 k-points, spin-polarised): 15 min on 16 vCPUs (AMD EPYC).", "Together these used 117 vCPU-hours.", "Its runs, timed or not, include those on the perfect crystal, but not any shared ones behind its element's energy."]}}